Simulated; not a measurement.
{"formula": "CsBaRhH6", "space_group": "F-43m", "property": "refractive index and optical absorption", "method": {"name": "r²SCAN by independent particles, moved to HSE06's gap, without excitons, local fields, phonons or spin–orbit coupling", "program": "dft", "known_error": "In our tests on 54 crystals with direct gaps over 1.2 eV, it missed the refractive index measured below the gap by 3% on average, while Abbe numbers were about a quarter too high, and absorption near the edge was often only half the measured."}, "notes": ["If this gap lies between the filled and the empty d levels of Rh, excitations within that shell can absorb light far below it.", "The onsets share the error of HSE06's gap. In our tests on 13 compounds of Ru, Rh or Os without moments, to which it gave under 2.3 eV, HSE06's gap was always wider than the measured one, by 0.35 eV on average.", "The remaining notes are on the crystal's structure and ground state.", "The gap in r²SCAN is typically 20 to 30% too narrow, by our tests."], "structure": {"cell": {"a": 8.371}, "sites": [["Cs", "4a", 0, 0, 0], ["Ba", "4b", 0.5, 0.5, 0.5], ["Rh", "4c", 0.25, 0.25, 0.25], ["H", "24g", 0.0507, 0.25, 0.25]], "relaxed_in": "r²SCAN", "starting_structure": "a calculated one, made by putting other elements into a structure from the Materials Project or the Crystallography Open Database and relaxing it with the learned potential PET-OMat"}, "values": {"refractive_index_at_long_wavelengths": 1.9, "electronic_permittivity": 3.61, "refractive_index_at_589_nm": 1.96, "abbe_number": 23, "onset_of_direct_absorption_at_1_per_μm_eV": 4.03, "onset_above_band_gap_eV": 0.0, "onset_of_direct_absorption_at_10_per_μm_eV": 4.82, "direct_absorption_at_589_nm_per_μm": 0, "efficiency_of_an_ideal_solar_cell_0.5_μm_thick_by_direct_absorption_percent": 0.0}, "ground_state": {"method": "r²SCAN", "program": "dft", "energy_above_hull_meV_per_atom": 7, "magnetic_order": "none"}, "notes_on_the_results": {"notes": ["Every transition is moved up by 0.89 eV, which makes the least direct gap 4.02 eV, as in HSE06. That is also its band gap.", "The transition across r²SCAN's least direct gap, at X, is weak: its Kane energy 2|p|²/m is 0.21 eV, as a mean over polarisations. That is summed over the 2 transitions within about 0.03 eV of the lowest. The first transition at that point whose mean Kane energy is 1 eV or more lies 1.35 eV higher.", "Up to 11 eV, the mean ε₂, smoothed by 0.1 eV, has peaks of 4.4 at 5.3 eV, 7.9 at 6.0 eV, 4.3 at 8.9 eV and 3.7 at 9.6 eV."]}, "run_times": {"this_property": ["HSE06 single point (9 atoms, 4×4×4 k-mesh): 5 s on 16 vCPUs (Intel Xeon).", "r²SCAN single point with independent-particle optics (9 atoms, 5×5×5 k-mesh, 62 bands, k·p interpolation between the k-points): 15 s on 4 vCPUs (AMD EPYC).", "r²SCAN single point with independent-particle optics (9 atoms, 5×5×5 k-mesh, 1 k-point for the optics, 26 empty bands): 8 s on 4 vCPUs (Intel Xeon).", "Together these used 2.9 vCPU-minutes."]}}